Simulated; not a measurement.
{"formula": "TiV8W3", "space_group": "P3m1", "property": "electric field gradients and quadrupole couplings", "method": {"name": "r²SCAN", "program": "dft", "known_error": "In our tests on 74 crystals, 83 quadrupole couplings of various elements lay typically 10% from the measured ones, and within 25% four times in five, though small ones can be far off."}, "notes": ["The gradients are for atoms at rest. Vzz is the tensor's principal value of largest size. A coupling is the size of eQVzz/h, for the isotope's tabulated quadrupole moment Q (Stone, IAEA, INDC(NDS)-0833, 2021). A site's number counts its element's sites in the structure's order.", "Spin–orbit coupling is left out, which can move the gradients at and beside W. In our tests it moved some heavy elements' by next to nothing, and Bi's in Bi₂Se₃ by over half.", "We haven't compared a gradient at W1, W2 and W3 with measurement, so the known error doesn't cover it."], "caution": "Some of these results are doubtful; see the notes after them.", "structure": {"cell": {"a": 4.956, "c": 8.001}, "sites": [["Ti", "1a", 0, 0, 0], ["V", "1b", "1/3", "2/3", 0.0621], ["V", "1b", "1/3", "2/3", 0.5623], ["V", "3d", 0.164, 0.836, 0.3142], ["V", "3d", 0.5028, 0.4972, 0.811], ["W", "1a", 0, 0, 0.6222], ["W", "1c", "2/3", "1/3", 0.1242], ["W", "1c", "2/3", "1/3", 0.5016]], "relaxed_in": "r²SCAN", "starting_structure": "a calculated one from the Alexandria database"}, "values": {"sites": {"Ti": {"Vzz_1e21_V_per_m2": 0.89, "asymmetry": 0.0, "isotope": "49Ti", "quadrupole_coupling_size_MHz": 5.31, "highest_NQR_line_MHz": 1.14}, "V1": {"Vzz_1e21_V_per_m2": 2.57, "asymmetry": 0.0, "Vzz_axis": "along c", "isotope": "51V", "quadrupole_coupling_size_MHz": 3.23, "highest_NQR_line_MHz": 0.692}, "V2": {"Vzz_1e21_V_per_m2": 2.48, "asymmetry": 0.0, "Vzz_axis": "along c", "isotope": "51V", "quadrupole_coupling_size_MHz": 3.12, "highest_NQR_line_MHz": 0.668}, "V3": {"Vzz_1e21_V_per_m2": 2.08, "asymmetry": 0.61, "Vzz_axis": "at 34° to its shortest bond (to V)", "isotope": "51V", "quadrupole_coupling_size_MHz": 2.62, "highest_NQR_line_MHz": 0.539}, "V4": {"Vzz_1e21_V_per_m2": 1.83, "asymmetry": 0.32, "Vzz_axis": "at right angles to c", "isotope": "51V", "quadrupole_coupling_size_MHz": 2.29, "highest_NQR_line_MHz": 0.487}, "W1": {"Vzz_1e21_V_per_m2": 0.94, "asymmetry": 0.0}, "W2": {"Vzz_1e21_V_per_m2": 2.99, "asymmetry": 0.0}, "W3": {"Vzz_1e21_V_per_m2": 0.97, "asymmetry": 0.0}}}, "ground_state": {"method": "r²SCAN", "program": "dft", "energy_above_hull_meV_per_atom": 7, "magnetic_order": "none"}, "notes_on_the_results": {"notes": ["At V2, a coarser mesh of k-points changes the gradient by 5%.", "At V3, a coarser mesh of k-points changes the gradient by 5%.", "By Löwdin's projections, V1's d orbitals hold 4.05 electrons, and dxy + dx²−y² − (dxz + dyz)/2 − dz² is −0.24, with z along the axis of Vzz; V2's d orbitals hold 4.04 electrons, and dxy + dx²−y² − (dxz + dyz)/2 − dz² is −0.30, with z along the axis of Vzz; V3's d orbitals hold 4.05 electrons, and dxy + dx²−y² − (dxz + dyz)/2 − dz² is −0.18, with z along the axis of Vzz. These counts move charge from anions to cations, so they compare only between sites with like neighbours, and to about 0.03 electron. A positive imbalance makes Vzz more positive, but uneven p orbitals, which aren't counted, often outweigh it.", "At Ti, W1, W2 and W3, a coarser mesh of k-points may change the gradient by up to a quarter, or by 0.04 × 10²¹ V/m² where it is small."]}, "run_times": {"this_property": ["r²SCAN single point with electric field gradients (12 atoms, 1,352 k-points): 23 s on 16 vCPUs (AMD EPYC).", "r²SCAN single point with electric field gradients (12 atoms, 600 k-points): 57 s on 4 vCPUs (AMD EPYC).", "r²SCAN single point (12 atoms, 600 k-points): 58 s on 4 vCPUs (AMD EPYC).", "Together these used 14 vCPU-minutes."]}}